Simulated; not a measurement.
{"film": "amorphous Y₂Si₂O₇", "gas": "Kr", "method": "Plane-wave PAW DFT in VASP 6.6.1, at Γ, in fixed periodic cells with one neutral molecule or atom of the gas. The learned potential PET-MAD-S 1.6, with D3, proposed the sites and paths, and chose the optimiser's steps. Any structure here was then relaxed on r²SCAN+rVV10's own forces, with a cutoff of 400 eV and VASP's standard PAW datasets for most non-metals. Those settings also gave the vibrations, and leave multiple bonds such as N₂'s about 1% too long. Energies are single points at those structures, with more accurate datasets and a cutoff of 600 eV, in r²SCAN+rVV10, rev-vdW-DF2, PBE0-D3(BJ) and r²SCAN. The last lacks long-range dispersion, and any of them may prefer another site or path than the first's. Spin is assumed to be absent. Energies have no zero-point or thermal term, unless they say so.", "cells": "The film is modelled by 5 periodic cells, with no surface, which were chosen from 8 for a low energy and a wide gap. They were quenched from the melt, with springs to keep hot anions from pairing: 5 by the learned potential NEP89, under 1 GPa, at a median of about 9 K/ps. The learned potential PET-MAD-S 1.6 then annealed each briefly and kept whichever of 210 or more local disturbances lowered it, and r²SCAN+rVV10 relaxed it to zero stress. This case tried 5 of them, with their atoms relaxed again in VASP.", "check_against_measurements": "This case has no verdict of its own. r²SCAN+rVV10's medians, with zero-point energy, were compared with measurements by marks that were set beforehand. For He, Ne, H₂, O₂, Ar and N₂ in plain, melt-quenched amorphous SiO₂ they're 0.07 eV from silica glass's heats of solution on average, and five bind too strongly. That passes the mark of 0.1 eV, but is 64% of their mean size, so it shows little more than that they're small. SiO₂ of ordinary density that was built by bond switching does the same.", "known_errors": "These are in r²SCAN+rVV10, with percentages of the values' mean size. A case's cells scatter by 0.12 eV (33%) on average, as a standard deviation, so a median of five is itself rough. In cells of 22 films, nearly all of light elements, eight k-points, relaxing at the final settings, or single points in a second code (our DFT code) each moved the value by at most 0.006 eV (under 2%) on average, as did eight copies of the cell with one molecule, in the learned potential. A harder search from another seed found a site more than 0.05 eV lower in 1 of 30 cells, by 0.38 eV (57% of that one).", "film_alone": {"atoms_in_a_cell": {"O": 70, "Si": 20, "Y": 20}, "density_g_per_cm3": 4.0, "median_gap_at_Γ_eV": {"r²SCAN+rVV10": 4.72, "rev-vdW-DF2": 4.17, "PBE0-D3(BJ)": 6.71, "r²SCAN": 4.83}}, "definitions": "A cell's energy of solution is that of moving one molecule or atom from the vacuum to the lowest site found in that cell, and is negative where it binds. The gas has to stay whole, with no new covalent bond, though it may bind to a metal's ion, and H₂O, NH₃, HF and H₂ to any cation. The potential relaxed it from dozens of starts in each cell, and r²SCAN+rVV10 from the lowest few of those. A real film also has rare sites that cells so small lack, which could hold the first of a gas more tightly. The gas's vibrations are harmonic, with the film held. One whose force constant is negative or under 0.05 eV/Å² is listed as soft, and is raised to that wherever it's used. The film's strain energy is that of its atoms as they stand, with the gas taken away, minus the relaxed film's. Two of the film's atoms count as bonded up to 0.33 Å beyond their covalent radii's sum, but not a metal to a metal, Si or Ge, nor two cations that only share an edge. A bond is listed as broken or made only if their distance also changes by more than 0.5 Å.", "cells_with_a_value": 5, "median_energy_of_solution_eV": {"r²SCAN+rVV10": 0.83, "rev-vdW-DF2": 0.91, "PBE0-D3(BJ)": 0.85, "r²SCAN": 1.21}, "methods_with_dispersion_agree": {"on_the_sign": true, "spread_eV": 0.08, "as_a_percent_of_r²SCAN+rVV10's": 10}, "r²SCAN+rVV10's_median_with_the_gas's_zero-point_energy_eV": 0.86, "by_cell": {"cell 1": {"energy_above_the_free_gas_eV": {"r²SCAN+rVV10": 0.57, "rev-vdW-DF2": 0.7, "PBE0-D3(BJ)": 0.6, "r²SCAN": 0.95}, "r²SCAN+rVV10": {"zero-point_energy_above_the_free_gas's_eV": 0.02, "gas's_wavenumbers_per_cm": [70, 110, 140], "nearest_contacts_Å": "Kr···O 2.79, Kr···O 2.92, Kr···O 2.92, Kr···Si 3.00, Kr···O 3.05, Kr···O 3.06", "gas's_Bader_charge": 0.0, "from_its_centre_to_the_untouched_film's_nearest_atom_Å": 2.58, "film's_largest_move_Å": "O 0.26", "film's_strain_energy_eV": 0.27, "film's_bonds_changed": "none", "film's_atoms_within_4_Å_of_that_centre": "O -1.75 2.18 0.01; O 0.88 -2.41 1.40; O 1.40 -0.68 -2.48; Si 0.09 -1.55 2.56; O -1.49 -1.46 2.22; O 0.66 2.07 -2.16; O 0.69 -0.12 3.07; O 2.61 1.63 0.78; O -1.74 0.48 -2.66; Y 2.75 0.82 -1.70; O -3.11 -1.07 -0.80; O 0.54 3.25 1.19; Si -2.57 -0.83 -2.30; Y 1.96 -2.55 -1.61; O -2.04 1.54 2.58; O 3.59 -0.83 -0.54; Si -2.41 2.56 1.38; Y -1.80 2.62 -2.05; O -1.51 -2.01 -2.83; Y 0.16 0.46 -3.85; Y 0.01 2.09 3.27; Si 2.14 3.07 1.41"}}, "cell 2": {"energy_above_the_free_gas_eV": {"r²SCAN+rVV10": 0.86, "rev-vdW-DF2": 0.91, "PBE0-D3(BJ)": 0.88, "r²SCAN": 1.25}, "r²SCAN+rVV10": {"zero-point_energy_above_the_free_gas's_eV": 0.02, "gas's_wavenumbers_per_cm": [90, 120, 150], "nearest_contacts_Å": "Kr···O 2.82, Kr···O 2.87, Kr···O 2.88, Kr···Y 2.91, Kr···O 2.93, Kr···O 2.98", "gas's_Bader_charge": 0.02, "from_its_centre_to_the_untouched_film's_nearest_atom_Å": 2.44, "film's_largest_move_Å": "O 1.71", "film's_strain_energy_eV": 0.52, "part_of_that_which_stays_once_the_film_is_relaxed_without_the_gas_eV": 0.18, "film's_bonds_changed": {"broken": {"Y–O": 6}, "made": {"Y–O": 8, "Si–O": 1}}, "film's_atoms_within_4_Å_of_that_centre": "O 0.04 2.41 -1.46; O 0.68 -0.56 2.73; O -0.47 -2.31 -1.65; Y -1.27 0.57 2.56; O 1.12 0.26 -2.70; O 1.71 -2.44 -0.09; O -2.54 1.49 0.93; O -3.05 -0.94 -0.05; O 3.09 -0.01 1.14; Si 0.29 1.69 -2.91; Si 2.26 -0.24 2.52; O 1.67 2.89 0.70; Si 0.70 -3.26 -1.01; Si -3.51 0.62 -0.03; Si 0.60 3.50 -0.36; O -1.08 1.05 -3.52; Y -0.79 -1.32 -3.58; Y -2.35 -3.08 -0.54; O -3.39 1.47 -1.47"}}, "cell 3": {"energy_above_the_free_gas_eV": {"r²SCAN+rVV10": 1.06, "rev-vdW-DF2": 1.07, "PBE0-D3(BJ)": 1.2, "r²SCAN": 1.46}, "r²SCAN+rVV10": {"zero-point_energy_above_the_free_gas's_eV": 0.02, "gas's_wavenumbers_per_cm": [80, 130, 140], "nearest_contacts_Å": "Kr···O 2.89, Kr···O 2.99, Kr···O 3.04, Kr···O 3.08, Kr···O 3.09, Kr···O 3.10", "gas's_Bader_charge": 0.0, "from_its_centre_to_the_untouched_film's_nearest_atom_Å": 2.0, "film's_largest_move_Å": "O 2.03", "film's_strain_energy_eV": 0.82, "part_of_that_which_stays_once_the_film_is_relaxed_without_the_gas_eV": 0.16, "film's_bonds_changed": {"broken": {"Y–O": 6}, "made": {"Y–O": 6}}, "film's_atoms_within_4_Å_of_that_centre": "O 1.82 1.54 1.64; O -1.33 1.42 -2.27; O -2.35 -0.83 -1.74; O 1.68 -1.06 2.35; O 2.33 -2.03 -0.04; O 1.15 2.43 -1.55; O -0.18 -2.54 -1.82; Y -1.75 -2.61 -0.24; O -2.14 -1.54 1.72; Y -0.37 2.57 1.80; O 0.24 -2.92 1.46; O -2.38 1.52 1.67; O 2.29 0.04 -2.37; Si 1.79 -2.42 1.38; Si -0.42 2.79 -1.75; O -1.11 3.26 -0.37; Y -0.53 -1.39 3.13; Si -2.87 0.69 -1.93; Si 2.48 0.39 2.55; O -0.56 0.82 3.48; Y -0.85 -0.82 -3.45; Y 2.18 -2.17 -2.14; O 3.74 0.88 -0.18; O -3.65 1.27 -0.64; Y 2.56 2.97 0.10"}}, "cell 4": {"energy_above_the_free_gas_eV": {"r²SCAN+rVV10": 0.83, "rev-vdW-DF2": 0.94, "PBE0-D3(BJ)": 0.85, "r²SCAN": 1.21}, "r²SCAN+rVV10": {"zero-point_energy_above_the_free_gas's_eV": 0.02, "gas's_wavenumbers_per_cm": [100, 110, 160], "nearest_contacts_Å": "Kr···O 2.86, Kr···O 2.90, Kr···O 2.90, Kr···O 2.92, Kr···O 2.99, Kr···O 3.03", "gas's_Bader_charge": 0.0, "from_its_centre_to_the_untouched_film's_nearest_atom_Å": 2.43, "film's_largest_move_Å": "O 0.49", "film's_strain_energy_eV": 0.31, "film's_bonds_changed": {"made": {"Y–O": 1}}, "film's_atoms_within_4_Å_of_that_centre": "O -1.55 2.30 0.68; O 2.37 -1.44 0.84; O 0.89 -2.50 -1.19; O -0.41 1.80 -2.27; O -2.93 -0.13 0.58; O -1.36 -1.58 2.20; Y 1.42 2.46 -1.31; O 1.60 2.46 1.19; O -1.71 -0.46 -2.71; O 1.33 -0.24 2.97; Si 2.33 -2.22 -0.57; Si -2.92 1.51 0.44; O 3.11 1.06 -0.57; Y 0.68 -2.33 2.31; Y 2.99 0.58 1.66; Si -0.71 0.67 -3.40; Si -2.77 -0.88 2.12; O 0.64 -0.31 -3.62; Y -0.32 -2.30 -2.95; O -3.26 1.73 -1.15; O 3.28 -1.37 -1.69"}}, "cell 5": {"energy_above_the_free_gas_eV": {"r²SCAN+rVV10": 0.74, "rev-vdW-DF2": 0.88, "PBE0-D3(BJ)": 0.73, "r²SCAN": 1.1}, "r²SCAN+rVV10": {"zero-point_energy_above_the_free_gas's_eV": 0.02, "gas's_wavenumbers_per_cm": [70, 130, 150], "nearest_contacts_Å": "Kr···O 2.76, Kr···O 2.84, Kr···O 2.85, Kr···O 2.87, Kr···O 2.94, Kr···Y 3.05", "gas's_Bader_charge": 0.01, "from_its_centre_to_the_untouched_film's_nearest_atom_Å": 2.5, "film's_largest_move_Å": "O 0.32", "film's_strain_energy_eV": 0.37, "film's_bonds_changed": "none", "film's_atoms_within_4_Å_of_that_centre": "O 2.69 -0.41 0.48; O -1.47 -1.79 1.64; O -1.99 -0.97 -1.79; O -1.43 2.40 -0.69; O 0.06 2.57 1.42; Y 1.75 1.09 2.25; O 0.30 -2.40 -1.86; Si -0.23 3.28 -0.03; Si -0.96 -1.68 -2.73; Y 2.67 1.69 -1.32; Y -2.92 -1.94 -0.16; O 0.99 3.20 -1.13; O 1.01 -3.43 0.65; Si 0.13 -3.66 -0.70; O 2.84 2.34 0.75; O -0.32 0.61 3.73; O 1.62 -0.90 3.33; O -0.26 -0.62 -3.77; O 2.13 0.52 -3.27; O -3.74 1.12 -0.74; Si -2.89 2.39 -1.32"}}}, "run_times": ["r²SCAN+rVV10 relaxation and vibrations of the free gas, in VASP (1 atoms): 47 s on 16 vCPUs (AMD EPYC).", "single points in r²SCAN+rVV10, then rev-vdW-DF2, then r²SCAN, then PBE0-D3(BJ), in VASP, 17 runs (1 to 111 atoms): 177 to 4,415 s each on 16 vCPUs (AMD EPYC, Intel Xeon).", "r²SCAN+rVV10 relaxation of the film alone, in VASP, 13 runs (110 atoms): 250 to 3,601 s each on 16 vCPUs (AMD EPYC, Intel Xeon).", "the search for sites and paths with the learned potential PET-MAD-S 1.6, 5 runs (111 atoms): 4,749 to 11,513 s each on 16 vCPUs (AMD EPYC).", "r²SCAN+rVV10 relaxation of the gas at a site, in VASP, 10 runs (111 atoms): 279 to 1,459 s each on 16 vCPUs (AMD EPYC, Intel Xeon).", "r²SCAN+rVV10 search for the saddle at a top, in VASP, 49 runs (111 atoms): 449 to 6,365 s each on 16 vCPUs (AMD EPYC, Intel Xeon).", "r²SCAN+rVV10 relaxations from both sides of the highest top, in VASP, 5 runs (111 atoms): 1,865 to 3,486 s each on 16 vCPUs (AMD EPYC, Intel Xeon).", "single points in r²SCAN+rVV10, in VASP, 10 runs (110 atoms): 263 to 407 s each on 16 vCPUs (AMD EPYC, Intel Xeon).", "r²SCAN+rVV10 vibrations of the gas in the held film, in VASP, 10 runs (111 atoms): 449 to 854 s each on 16 vCPUs (AMD EPYC, Intel Xeon)."]}